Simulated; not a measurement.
{"formula": "CdScInCl6", "space_group": "P312", "property": "effective masses", "method": {"name": "r²SCAN+rVV10 without spin–orbit coupling or phonons, as the bare bands' conductivity masses, averaged over each edge's carriers at 300 K", "program": "The DFT code and BoltzTraP2 26.3.1"}, "notes": ["A carrier's mass is the harmonic mean over directions.", "The distance to the next band is the least at one k-point, among the states within 0.1 eV of the edge.", "Values are capped at 50 mₑ. A heavier mass is only rough, and the interpolation's noise can make it far too light.", "The remaining notes are on the crystal's structure and ground state.", "The gap of a halide in r²SCAN+rVV10 is typically 25 to 35% too narrow, by our tests."], "caution": "Some of these results are doubtful; see the notes after them.", "structure": {"cell": {"a": 6.679, "c": 6.644}, "sites": [["Cd", "1a", 0, 0, 0], ["Sc", "1c", "1/3", "2/3", 0], ["In", "1f", "2/3", "1/3", 0.5], ["Cl", "6l", 0.0486, 0.3479, 0.2204]], "relaxed_in": "r²SCAN+rVV10", "starting_structure": "a calculated one from the Alexandria database"}, "values": {"electron_mass_mₑ": 3.3, "electron_masses_by_direction_mₑ": {"in the ab plane": 2.2, "along c": "over 50"}, "electron_density_of_states_mass_mₑ": 4.0, "effective_density_of_conduction_states_at_300_K_per_cm3": 2e+20, "conduction_bottom_at": "A", "distance_to_the_next_conduction_band_eV": 0.17, "hole_mass_mₑ": 1.1, "hole_masses_by_direction_mₑ": {"in the ab plane": 1.6, "along c": 0.69}, "hole_density_of_states_mass_mₑ": 1.4, "effective_density_of_valence_states_at_300_K_per_cm3": 4.2e+19, "valence_top_at": "A", "distance_to_the_next_valence_band_eV": 1.57}, "ground_state": {"method": "r²SCAN+rVV10", "program": "dft", "energy_above_hull_meV_per_atom": 27, "magnetic_order": "none"}, "notes_on_the_results": {"notes": ["Electrons, whose edge lies at A: 2.22 mₑ in the ab plane and 57 along c, with a harmonic mean of 3.26. Their density-of-states mass, with all bands and valleys, is 4.03 mₑ. At the edge's own wavevector, the next band lies 0.29 eV higher. Among the states within 0.1 eV of the edge, that vertical distance falls to about 0.17 eV."], "on_the_method": {"known_error": "We have no test on bands as narrow as its electrons', whose masses depend strongly on the functional, and whose real carriers often hop as small polarons, while in our tests the holes' masses of nine semiconductors were 13% off HSE06's."}}, "run_times": {"this_property": ["r²SCAN+rVV10 single point with band energies, 2 runs (9 atoms, 4×4×4 k-mesh): 26 s (bands at 37 k-points) and 27 s (bands at 51 k-points) on 4 vCPUs (Intel Xeon).", "r²SCAN+rVV10 single point with band energies, 3 runs (9 atoms, 4×4×4 k-mesh): from 13 s to 19 s (both of those: bands at 320 k-points) on 16 vCPUs, summing to 47 s.", "BoltzTraP2, band interpolation and Boltzmann transport (9 atoms, 4 bands, 202 irreducible k-points): 5 s on 4 vCPUs (AMD EPYC).", "Together these used 16 vCPU-minutes."]}}